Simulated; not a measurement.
{"formula": "Bi5Nb3O15", "space_group": "Pnc2", "property": "large polarons", "method": {"name": "r²SCAN+rVV10, by Fröhlich's model and Feynman's solution of it, from the band masses, the Born charges and the vibrations at Γ, with the response to a field in r²SCAN", "program": "dft", "known_error": "In our tests on six simple semiconductors and halides, the electrons' coupling lay within 20% of the value that follows from measurements in five (listed by Devreese, arXiv:cond-mat/0004497) and was half of it in CuCl (whose measured phonon we took from memory), and holes, edges of d or f bands and compounds of Pb, Bi or Po weren't tested."}, "notes": ["The values leave out spin–orbit coupling.", "The remaining notes are on the crystal's structure and ground state.", "The gap in r²SCAN+rVV10 is typically 20 to 30% too narrow, by our tests."], "caution": "Some of these results are doubtful; see the notes after them.", "structure": {"cell": {"a": 21.428, "b": 5.459, "c": 5.53}, "sites": [["Bi", "2a", 0, 0, 0], ["Bi", "4c", 0.257, 0.0097, 0.0581], ["Bi", "4c", 0.3765, 0.5206, 0.0155], ["Nb", "2b", 0.5, 0, 0.0751], ["Nb", "4c", 0.1093, 0.0004, 0.5808], ["O", "2a", 0, 0, 0.6177], ["O", "4c", 0.0904, 0.771, 0.8681], ["O", "4c", 0.0885, 0.2445, 0.853], ["O", "4c", 0.1919, 0.0082, 0.5864], ["O", "4c", 0.3063, 0.7496, 0.3251], ["O", "4c", 0.3084, 0.2444, 0.3134], ["O", "4c", 0.4117, 0.5922, 0.6356], ["O", "4c", 0.4804, 0.2458, 0.3635]], "relaxed_in": "r²SCAN+rVV10", "starting_structure": "a calculated one from the Materials Project"}, "values": {"electron_frohlich_coupling": null, "electron_polaron_binding_meV": null, "electron_polaron_mass_m_e": null, "hole_frohlich_coupling": null, "hole_polaron_binding_meV": null, "hole_polaron_mass_m_e": null, "mean_longitudinal_polar_phonon_meV": null}, "ground_state": {"method": "r²SCAN+rVV10", "program": "dft", "energy_above_hull_meV_per_atom": 14, "magnetic_order": "none"}, "notes_on_the_results": {"notes": ["A vibration at Γ is imaginary, at 133i cm⁻¹, so the crystal would distort. That vibration's kinetic energy is 84% O and 16% Bi. The model can't be solved with that vibration. ε∞, which doesn't depend on the vibrations, is 5.60."]}, "run_times": {"this_property": ["r²SCAN+rVV10 finite-difference Γ-point phonons with their ground state (46 atoms, 24 k-points): 19 min on 16 vCPUs (AMD EPYC).", "r²SCAN DFPT permittivity and Born charges with their ground state (46 atoms, 24 k-points, further k-points of its own for the field's response): 6.2 min on 4 vCPUs (Intel Xeon 6975P-C).", "r²SCAN+rVV10 single point with band energies, 5 runs (46 atoms, 16 k-points): from 20 s (bands at 11 k-points) to 63 s (bands at 56 k-points) on 16 vCPUs (AMD EPYC), summing to 2.9 min.", "Together these used 6.2 vCPU-hours."]}}